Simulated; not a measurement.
{"formula": "LiZn(CO3)(OH)", "space_group": "Pmn2_1", "property": "point defect", "of": {"defect": "interstitial Zn"}, "method": {"name": "HSE06 supercell at one k-point, with the atoms held where r²SCAN left them after a search in PBEsol, and corrected for its size", "program": "VASP 6.6.1, with our DFT code for the band gap and the permittivities, and pydefect 0.10.1 for the correction"}, "notes": ["Charges from +2 to −2 were calculated, in a supercell of 96 atoms whose images lie 10.6 Å apart. There, at one mean-value k-point, away from Γ, VASP relaxed eleven defect structures with PBEsol, and then, with r²SCAN, the best at each charge that the defect held. A relaxation stops, often at its first step in the second functional, once it is predicted to gain under 4 meV more in the first or 8 meV in the second, and that gain is counted. One that runs out of steps may have up to 50 meV left. The size correction (after Kumagai and Oba) uses a static permittivity of 4.6 to 7.7 by axis.", "Only its likeliest places were calculated, so a lower one may have been missed. Only the nearest neighbours are listed, so longer bonds may be left out.", "The remaining notes are on the crystal's structure and ground state.", "The gap in r²SCAN is typically 20 to 30% too narrow, by our tests."], "caution": "Some of these results are doubtful; see the notes after them.", "values": {"host_band_gap_eV": 5.92, "stable_charges": [2, 0, -2], "further_charges_may_be_stable": true, "transition_levels": [{"charges": "+2/0", "above_valence_band_eV": 3.66, "below_conduction_band_eV": 2.26}, {"charges": "0/-2", "above_valence_band_eV": 5.26, "below_conduction_band_eV": 0.67}]}, "structure": {"cell": {"a": 3.305, "b": 5.292, "c": 9.531}, "sites": [["Li", "2a", 0, 0.1668, 0], ["Zn", "2a", 0, 0.4295, 0.338], ["H", "2a", 0, 0.6283, 0.029], ["C", "2a", 0, 0.9413, 0.2715], ["O", "2a", 0, 0.1485, 0.1996], ["O", "2a", 0, 0.5258, 0.9436], ["O", "2a", 0, 0.728, 0.2079], ["O", "2a", 0, 0.9549, 0.4061]], "relaxed_in": "r²SCAN", "starting_structure": "a calculated one from the Open Quantum Materials Database"}, "ground_state": {"method": "r²SCAN", "program": "our DFT code", "energy_above_hull_meV_per_atom": 0, "magnetic_order": "none"}, "notes_on_the_results": {"notes": ["VASP then ran HSE06 on five of the defect's structures and on the perfect cell, with the atoms held. Those are the states that were stable in r²SCAN or might become so, and the hybrid hasn't tested any other charge. The valence-band top is the perfect cell's highest level, moved by r²SCAN's step from its k-point to the true top, and the gap of 5.9 eV is HSE06's by our DFT code.", "As the Fermi level rises through the gap, the defect's charge goes from +2 to 0, then −2. (+2/0) lies 3.66 eV above the valence-band top and 2.26 eV below the conduction-band bottom. It takes more than one electron at once (negative U), and there the charge +1 lies 0.43 eV higher. (0/−2) lies 5.26 eV above the valence-band top and 0.67 eV below the conduction-band bottom. It takes more than one electron at once, but there the charge −1 lies 0.05 eV higher, so near that a negative U isn't shown.", "Counting from the valence-band top, the study from r²SCAN's energies, in the same gap, has (+2/0) at 3.55 eV; (0/−2) at 5.11 eV.", "At a charge of +2, it has 5 O at 1.90 to 2.28 Å, and 2 Li atoms have moved 1.3 to 1.4 Å away from it. At a charge of 0, it has 2 H at 2.36 Å, 6 O at 2.53 to 2.81 Å, 3 Zn at 2.58 to 2.83 Å, 2 Li at 2.82 Å and 2 C at 3.29 Å. At a charge of −2, it has 2 O at 2.25 to 2.28 Å, 2 H at 2.45 to 2.70 Å, 3 Zn at 2.47 to 2.68 Å and 1 Li at 2.68 Å, and one H atom has moved 1.8 Å away from it.", "HSE06 often makes so wide a gap too narrow, by a few tenths of an eV or, in the widest, by over 2 eV, so levels may lie further from one edge or both than is given, and one just inside the true gap may be missed."], "on_the_method": {"known_error": "This sort of defect wasn't checked systematically, but donors' levels deeper than 0.1 eV were 0.3 eV from measured ones on average, and anion vacancies' 0.5 eV."}}, "run_times": {"this_property": ["Our DFT code, r²SCAN single point (16 atoms, 60 k-points): 9 s on 4 vCPUs (Intel Xeon).", "Our DFT code, HSE06 single point with band energies (16 atoms, 30 k-points, bands at 3 k-points): 36 s on 16 vCPUs (AMD EPYC).", "Our DFT code, r²SCAN single point with band energies (16 atoms, 150 k-points, bands at 4 k-points): 14 s on 4 vCPUs (Intel Xeon).", "Our DFT code, r²SCAN DFPT Γ-point phonons, permittivity and Born charges with their ground state (16 atoms, 60 k-points, further k-points of its own for the field's response): 35 s on 16 vCPUs (AMD EPYC).", "pydefect, finite-size charge corrections, 18 runs: 2 to 3 s each on 4 vCPUs, summing to 41 s.", "Its runs, timed or not, include those on the perfect crystal, and the semilocal search for the defect's structures."]}}